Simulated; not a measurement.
{"formula": "BaYAgO3", "space_group": "P2_1/m", "property": "spin–orbit splittings at the band edges", "method": {"name": "r²SCAN with spin–orbit coupling", "program": "dft", "known_error": "In our tests on 11 semiconductors with no atom heavier than tellurium, r²SCAN's split-off energies were typically 5% under the measured ones (in Carrier and Wei, arXiv:cond-mat/0403409), while its gaps are usually too narrow, and its spin splittings have had only one test against measurement (Sakano et al., arXiv:1205.3005)."}, "notes": ["The bands, and so the gap, were made self-consistent with spin–orbit coupling, with no atom moved.", "The crystal has an inversion, which with time reversal keeps every level twofold, so no band's spins are split.", "Coordinates of k are in the reciprocal axes of the conventional cell.", "The remaining notes are on the crystal's structure and ground state.", "r²SCAN puts Cu's and Ag's filled d levels too high, so such a compound's gap is typically 0.8 to 1.5 eV too narrow, and can close."], "structure": {"cell": {"a": 6.893, "b": 3.608, "c": 9.23, "beta": 104.18}, "sites": [["Ag", "2e", 0.1848, 0.25, 0.0023], ["Ba", "2e", 0.4601, 0.25, 0.6918], ["Y", "2e", 0.0376, 0.25, 0.3439], ["O", "2e", 0.131, 0.25, 0.7741], ["O", "2e", 0.2825, 0.25, 0.2306], ["O", "2e", 0.8083, 0.25, 0.4976]], "relaxed_in": "r²SCAN", "starting_structure": "a calculated one from the Alexandria database"}, "values": {"r²SCAN_gap_without_the_coupling_eV": 2.69, "r²SCAN_gap_with_the_coupling_eV": 2.66, "valence_top_at": "near k = (0, 0.31, 0.5)", "conduction_bottom_at": "Γ", "valence_spin_splitting_meV": 0, "valence_spin_splitting_coefficient_α_eV_Å": 0, "conduction_spin_splitting_meV": 0, "conduction_spin_splitting_coefficient_α_eV_Å": 0}, "ground_state": {"method": "r²SCAN", "program": "dft", "energy_above_hull_meV_per_atom": 62, "magnetic_order": "none"}, "notes_on_the_results": {"notes": ["Without the coupling, neither edge is a threefold level that lies clear of the other bands, so no split-off energy is given."]}, "run_times": {"this_property": ["r²SCAN+SOC single point with band energies (12 atoms, 48 k-points, with a search for the band edges over many further k-points): 15 s on 16 vCPUs (AMD EPYC)."]}}